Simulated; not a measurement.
{"formula": "AgCuSn2Se4", "space_group": "Fmm2", "property": "orbital make-up of the electronic states", "method": {"name": "r²SCAN+rVV10, with Löwdin's projections of the states", "program": "our DFT code", "known_error": "In our tests on 61 crystals, our DFT code and VASP agreed within 0.05 eV on a centre and 1 point on a share nine times in ten, but another choice of orbitals often changes a share by 10 to 60% of itself, and typically moves a centre by 0.1 eV, or by 0.3 for an early metal's d and 0.7 for a metal's p."}, "notes": ["Our DFT code projects the states on free atoms' orbitals, made orthogonal by Löwdin's method, and our own script averages over energy, so counts and shares are approximate.", "A shell's centre is the mean energy of the middle 80% of its filled states, over all its element's atoms, and its marks are the means around their 10% and 90% points. Its count includes its share of the bonds, so a formally empty shell has one too.", "Energies are from the Fermi level, and states are counted down to −12 eV, or −17 for Sn 5s, Sn 5p and Se 4p. A shell may have gaps between its marks, so its centre is a mean and needn't be a level. Weight in a distant band can pull a mark far out, and the centre too.", "Densities of states are of both spins, and are converged to about 5%, except beside narrow peaks and in dips. Those at the Fermi level are averaged over about 0.1 eV, so beside a steep edge they take in its tail.", "The rest of the states lies in shells that aren't named, such as most elements' outer s, or in no orbital, as between the atoms. Most metals' empty p shells aren't projected on, so their neighbours' counts and shares take in part of that weight.", "These states are calculated without spin–orbit coupling, which would split Se 4p and Sn 5p."], "values": {"filled_shells": {"Ag 4d": {"electrons_per_atom": 9.9, "centre_eV": -3.82, "lower_mark_eV": -4.8, "upper_mark_eV": -2.3}, "Cu 3d": {"electrons_per_atom": 9.8, "centre_eV": -1.97, "lower_mark_eV": -3.5, "upper_mark_eV": -0.8}, "Sn 5s": {"electrons_per_atom": 1.6, "centre_eV": -7.05, "lower_mark_eV": -11.9, "upper_mark_eV": -1.5}, "Sn 5p": {"electrons_per_atom": 2.0, "centre_eV": null, "lower_mark_eV": null, "upper_mark_eV": -1.1}, "Se 4p": {"electrons_per_atom": 4.6, "centre_eV": -3.52, "lower_mark_eV": -6.2, "upper_mark_eV": -0.9}}, "states_at_the_fermi_level_per_eV_per_atom": 0.19, "mean_states_per_eV_per_atom_in_ranges_from_the_fermi_level": {"−1.5 to 0 eV": 0.63, "−0.3 to 0 eV": 0.2, "0 to 0.3 eV": 0.17, "0 to 1.5 eV": 0.18}, "shares_at_the_fermi_level_percent": {"Se 4p": 46, "Sn 5p": 18, "Sn 5s": 17, "Cu 3d": 11, "Ag 4d": 2, "the rest": 6}, "states_at_the_fermi_level_per_eV_per_atom_of_its_element": {"Ag 4d": 0.027, "Cu 3d": 0.16, "Sn 5s": 0.12, "Sn 5p": 0.14, "Se 4p": 0.17}}, "structure": {"cell": {"a": 8.249, "b": 10.029, "c": 9.761}, "sites": [["Ag", "4a", 0, 0, 0], ["Cu", "4a", 0, 0, 0.505], ["Sn", "8b", 0.25, 0.25, 0.2424], ["Se", "8c", 0, 0.231, 0.4175], ["Se", "8d", 0.2346, 0, 0.6508]], "relaxed_in": "r²SCAN+rVV10", "starting_structure": "a calculated one from the Alexandria database"}, "ground_state": {"method": "r²SCAN+rVV10", "program": "our DFT code", "energy_above_hull_meV_per_atom": 103, "magnetic_order": "none"}, "notes_on_the_results": {"notes": ["Part of Sn 5p lies far down, among the s bands, which pull its lower mark down to −13.7 eV, and can pull its centre too, which comes out at −5.05 eV, so neither is given as a value.", "Within 1.5 eV of the Fermi level the density of states, per eV and atom and averaged over about 0.1 eV, is highest (0.85) at −0.85 eV. Within 1.5 eV of the Fermi level it is lowest (0.15) at +0.80 eV."]}, "run_times": {"this_property": ["Our DFT code, r²SCAN+rVV10 single point with density of states (8 atoms, 7×7×7 k-mesh, 13×13×13 k-mesh for the density of states): 49 s on 16 vCPUs (AMD EPYC)."]}}